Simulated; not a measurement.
{"formula": "MgSeO4·H2O", "space_group": "C2/c", "property": "Seebeck coefficient against doping and temperature", "of": {"carriers": "holes"}, "method": {"name": "Boltzmann equation at a constant relaxation time, on HSE06's bands with spin–orbit coupling, as our own script fitted them to its levels and r²SCAN's", "program": "The DFT code and BoltzTraP2 26.3.1", "known_error": "In our only tests with gaps over 1 eV in r²SCAN, on three oxides and TiCoSb, whose gaps reach 2.2 eV, it fell short of all 14 measured coefficients, typically by a third."}, "notes": ["BoltzTraP2 interpolated the bands from 117 k-points that symmetry leaves distinct, and misses further points near the edges by about 1 meV.", "Each mass is that of one parabolic band with as many holes and the same conductivity or Seebeck coefficient.", "The values without an axis are for grains of all orientations side by side. In so low a symmetry the axes are the conductivity's principal ones, which are found anew at each doping and temperature.", "While one sign of carrier conducts, the coefficient depends on how the relaxation time changes with energy, and not on its length. The second set of values has scattering in proportion to the density of states, which in doped crystals missed measurements by more, nearly always falling short, and sometimes had the wrong sign.", "Doping only moves the Fermi level in the static crystal's bands, which is crude at 10²¹ per cm³. Phonon drag and polarons are left out, and whether the crystal can be so doped or so heated isn't calculated.", "The remaining notes are on the crystal's structure and ground state.", "The gap in r²SCAN is typically 20 to 30% too narrow, by our tests."], "caution": "Some of these results are doubtful; see the notes after them.", "structure": {"cell": {"a": 6.954, "b": 8.146, "c": 7.629, "beta": 116.55}, "sites": [["Mg", "4c", 0.25, 0.25, 0], ["H", "8f", 0.0807, 0.0514, 0.7026], ["Se", "4e", 0, 0.4162, 0.25], ["O", "4e", 0, 0.8759, 0.25], ["O", "8f", 0.0176, 0.3029, 0.0815], ["O", "8f", 0.2165, 0.4669, 0.8496]], "relaxed_in": "r²SCAN", "starting_structure": "a calculated one from the Materials Project"}, "values": {"net_doping_per_cm3": [1e+18, 1e+19, 1e+20, 1e+21], "seebeck_coefficient_microvolt_per_K": {"300 K": [651, 453, 262, 113], "600 K": [768, 570, 373, 191], "900 K": [824, 626, 428, 236]}, "seebeck_coefficient_with_scattering_by_density_of_states_microvolt_per_K": {"300 K": [572, 375, 184, 29], "600 K": [682, 484, 288, 109], "900 K": [751, 553, 356, 169]}, "seebeck_coefficient_by_axis_microvolt_per_K": {"best conducting": {"300 K": [655, 458, 267, 120], "600 K": [770, 572, 375, 190], "900 K": [819, 621, 423, 229]}, "second": {"300 K": [647, 449, 258, 114], "600 K": [771, 573, 377, 197], "900 K": [834, 635, 438, 247]}, "third": {"300 K": [648, 451, 258, 97], "600 K": [758, 560, 364, 183], "900 K": [821, 623, 425, 236]}}, "conductivity_over_relaxation_time_1e18_per_ohm_m_s": {"300 K": [0.0072, 0.072, 0.7, 5.3], "600 K": [0.0046, 0.046, 0.45, 3.9], "900 K": [0.0034, 0.034, 0.34, 3.1]}, "conductivity_over_relaxation_time_by_axis_1e18_per_ohm_m_s": {"best conducting": {"300 K": [0.0098, 0.098, 0.95, 7.6], "600 K": [0.0065, 0.065, 0.64, 5.6], "900 K": [0.0047, 0.047, 0.47, 4.3]}, "second": {"300 K": [0.007, 0.069, 0.66, 4.9], "600 K": [0.0044, 0.044, 0.43, 3.8], "900 K": [0.0033, 0.033, 0.33, 3.1]}, "third": {"300 K": [0.0049, 0.049, 0.47, 3.4], "600 K": [0.003, 0.029, 0.29, 2.4], "900 K": [0.0021, 0.021, 0.21, 1.9]}}, "fermi_level_below_the_valence_band_top_eV": {"300 K": [-0.13, -0.07, -0.01, 0.08], "600 K": [-0.34, -0.22, -0.1, 0.03], "900 K": [-0.57, -0.39, -0.21, -0.02]}, "conductivity_mass_in_electron_masses": {"300 K": [3.9, 3.9, 4.0, 5.3], "600 K": [6.1, 6.1, 6.2, 7.2], "900 K": [8.3, 8.3, 8.4, 9.1]}, "seebeck_mass_in_electron_masses": {"300 K": [3.4, 3.4, 3.5, 4.2], "600 K": [4.2, 4.2, 4.2, 4.4], "900 K": [4.3, 4.3, 4.3, 4.4]}, "highest_power_factor_over_relaxation_time_1e10_W_per_m_K2_s": {"300 K": 6.8, "600 K": 14, "900 K": 17}, "doping_at_that_power_factor_per_cm3": {"300 K": 7e+20, "600 K": 1e+21, "900 K": 1e+21}, "seebeck_coefficient_at_that_power_factor_microvolt_per_K": {"300 K": 128, "600 K": 191, "900 K": 236}, "gap_of_these_bands_eV": 5.88}, "ground_state": {"method": "r²SCAN", "program": "dft", "energy_above_hull_meV_per_atom": 0, "magnetic_order": "none"}, "notes_on_the_results": {"notes": ["The bands are r²SCAN's, corrected by a fit to HSE06's own levels at 40 k-points. Near the edges the fit misses a point that is left out of it by about 1 meV, on average.", "The bands have a gap of 5.88 eV, against a gap of 4.56 eV in r²SCAN with spin–orbit coupling.", "Within 0.3 eV of their top, the valence bands have maxima at Γ (one valley) and at the zone-boundary point k = (0, 0, 0.5) (one valley, 0.16 eV lower). Here k is in the reciprocal axes of the conventional cell. Valleys with a barrier of under 15 meV between them count as one.", "The highest power factor is sought among the dopings of 10¹⁷ to 10²¹ per cm³ that give the coefficient the carriers' own sign, and leave the Fermi level within 0.5 eV of the gap. At 600 and 900 K it is still rising at one of those limits."]}, "run_times": {"this_property": ["r²SCAN+SOC single point with band energies, 4 runs (18 atoms, 48 k-points): from 9 s (bands at 5 k-points) to 21 s (bands at 70 k-points) on 16 vCPUs (AMD EPYC), summing to 60 s.", "Gaussian-process model of a hybrid's correction to the bands, 3 runs: 1 to 2 s each on 4 vCPUs (AMD EPYC), summing to 4 s.", "HSE06+SOC single point with band energies, 2 runs (18 atoms, 3×3×3 k-mesh, light settings): 81 s (bands at 12 k-points) and 97 s (bands at 18 k-points) on 16 vCPUs (AMD EPYC).", "BoltzTraP2, band interpolation and Boltzmann transport (18 atoms, 11 bands, 117 irreducible k-points): 8 s on 4 vCPUs (AMD EPYC).", "BoltzTraP2, band interpolation and search for valleys (18 atoms, 11 bands, 117 irreducible k-points): 4 s on 4 vCPUs (AMD EPYC).", "Together these used 65 vCPU-minutes."]}}